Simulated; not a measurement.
{"material": "ZrSe₂ on MoSe₂", "family": "stacked monolayers of transition-metal dichalcogenides", "design": {"first": "MoSe2", "second": "ZrSe2"}, "what": "The band offsets of one monolayer on another. The barrier for an electron is the second sheet's conduction edge less the first's, and for a hole the first's valence edge less the second's. Where a sheet's two faces are of different elements, the one named last faces the other sheet. A polar sheet's free structure may be given either way up. No sheet's stability was tested. Structures are Cartesian, in Å.", "method": "Each free sheet is relaxed in r²SCAN+rVV10 within its structure type, after a rough relaxation in PBEsol. Its band edges against the vacuum are HSE06's, with r²SCAN's shift by spin–orbit coupling. A slightly strained common cell, relaxed in r²SCAN+rVV10, adds the dipole that joining makes. It stands for a twisted or incommensurate stack, on which the spacing and binding depend. The sheets' mixing of states and screening of each other are left out, as are excitons, and an alloy is one ordered cell. All is in VASP, without spin polarisation.", "check_against_measurements": {"summary": "Five measured barriers for electrons, all between dichalcogenides of Mo, W or Pt, were missed by 0.07 eV on average, and the difference between two that share a sheet by 0.13 eV, against 0.29 for predicting no change. Three are differences of excitons' energies that neglect their binding, so are probably too small (Baranowski 2017, Catanzaro 2023, Zhao 2024), one is converted from a valence offset (Li 2021, with Goryca 2019's gaps), and the only one from tunnelling spectra was missed by 0.26 eV (Zhang 2025). No polar sheet, no sheet of Zr, Hf or Pd, and no gap or binding energy was checked.", "properties": {"barrier for electrons": {"bar": "missed, with only five measured junctions and four independent changes, where it asks for six of each (their error in a change was 0.13 eV, against 0.29 for predicting none)", "least_change_taken_as_resolved": "0.3 eV"}}, "failed": {"barrier for holes": "an error in a change of 1.12 eV, against a bar of 0.35 and 1.07 for predicting no change, mostly through three doubtful measurements among nine"}}, "first": {"name": "MoSe2", "formula": "MoSe2", "structure_type": "trigonal prisms, like MoS₂", "edges_against_the_facing_vacuum_eV": {"r2SCAN": {"valence": -5.551, "conduction": -3.987}, "HSE06": {"valence": -5.744, "conduction": -3.84}, "HSE06_with_spin_orbit_shift": {"valence": -5.643, "conduction": -3.849}}, "edges_in_this_cell's_zone": ["K", "K"], "gap_eV": 1.795, "least_direct_gap_eV": 1.795, "vacuum_rise_from_far_to_facing_side_eV": 0.0, "before_relaxing": {"symbols": ["Se", "Mo", "Se"], "cell": [[3.3536, 0.0, 0.0], [-1.6768, 2.904303, 0.0], [0.0, 0.0, 17.349461]], "positions": [[-0.0, 1.936202, 7.0], [0.0, 0.0, 8.674731], [-0.0, 1.936202, 10.349461]]}, "relaxed": {"symbols": ["Se", "Mo", "Se"], "cell": [[3.307754, 0.0, 0.0], [-1.653877, 2.864599, 0.0], [0.0, 0.0, 17.318361]], "positions": [[-0.0, 1.909733, 7.0], [-0.0, 0.0, 8.65918], [-0.0, 1.909733, 10.318361]]}}, "second": {"name": "ZrSe2", "formula": "ZrSe2", "structure_type": "octahedra, like CdI₂", "edges_against_the_facing_vacuum_eV": {"r2SCAN": {"valence": -5.984, "conduction": -5.126}, "HSE06": {"valence": -6.212, "conduction": -4.981}, "HSE06_with_spin_orbit_shift": {"valence": -6.053, "conduction": -4.978}}, "edges_in_this_cell's_zone": ["Γ", "M"], "gap_eV": 1.075, "least_direct_gap_eV": 1.757, "vacuum_rise_from_far_to_facing_side_eV": -0.0, "before_relaxing": {"symbols": ["Se", "Zr", "Se"], "cell": [[3.8896, 0.0, 0.0], [-1.9448, 3.368492, 0.0], [0.0, 0.0, 17.069465]], "positions": [[0.0, 2.245662, 7.0], [0.0, 0.0, 8.534733], [1.9448, 1.122831, 10.069465]]}, "relaxed": {"symbols": ["Se", "Zr", "Se"], "cell": [[3.796468, 0.0, 0.0], [-1.898234, 3.287837, 0.0], [0.0, 0.0, 17.132523]], "positions": [[-0.0, 2.191892, 7.0], [-0.0, 0.0, 8.566262], [1.898234, 1.095946, 10.132523]]}}, "alignment": "type II, with electrons in ZrSe₂ and holes in MoSe₂, 0.74 eV apart", "barriers_from_first_into_second_eV": {"electron": -1.053, "hole": 0.334}, "stack": {"principal_strains": [[-0.003, -0.003], [0.003, 0.003]], "spacing_A": 3.503, "rigid_binding_meV_per_A2": 15.55, "rise_of_second_sheet_by_the_dipole_eV": 0.076, "before_relaxing": {"symbols": ["Se", "Mo", "Se", "Se", "Mo", "Se", "Se", "Mo", "Se", "Se", "Mo", "Se", "Se", "Zr", "Se", "Se", "Zr", "Se", "Se", "Zr", "Se"], "cell": [[6.595622, 0.0, 0.0], [-3.297811, 5.711976, 0.0], [0.0, 0.0, 23.726884]], "positions": [[-0.0, 1.903992, 7.0], [0.0, 0.0, 8.65918], [-0.0, 1.903992, 10.318361], [-1.648906, 4.75998, 7.0], [-1.648906, 2.855988, 8.65918], [-1.648906, 4.75998, 10.318361], [3.297811, 1.903992, 7.0], [3.297811, 0.0, 8.65918], [3.297811, 1.903992, 10.318361], [1.648905, 4.75998, 7.0], [1.648905, 2.855988, 8.65918], [1.648905, 4.75998, 10.318361], [2.50854, 0.169999, 16.726884], [3.607811, 2.073992, 15.160622], [1.40927, 2.073992, 13.594361], [-0.789271, 2.073991, 16.726884], [0.31, 3.977984, 15.160622], [-1.888541, 3.977983, 13.594361], [2.50854, 3.977983, 16.726884], [0.31, 0.17, 15.160622], [4.707081, 0.17, 13.594361]]}, "relaxed": {"symbols": ["Se", "Mo", "Se", "Se", "Mo", "Se", "Se", "Mo", "Se", "Se", "Mo", "Se", "Se", "Zr", "Se", "Se", "Zr", "Se", "Se", "Zr", "Se"], "cell": [[6.595622, 0.0, 0.0], [-3.297811, 5.711976, 0.0], [0.0, 0.0, 23.956084]], "positions": [[-0.000495, 1.903904, 7.000386], [-0.00079, 0.000203, 8.663097], [-0.00295, 1.90433, 10.328984], [-1.649087, 4.760205, 7.0], [4.94595, 2.856567, 8.663287], [-1.647794, 4.763121, 10.322008], [3.297648, 1.90395, 7.000395], [3.298804, 0.000524, 8.66295], [3.298216, 1.904374, 10.330582], [1.648761, 4.759705, 7.000198], [1.64846, 2.854524, 8.663511], [1.64944, 4.755663, 10.325941], [2.5084, 0.170283, 16.95563], [3.608817, 2.074203, 15.393936], [1.410618, 2.074846, 13.827846], [-0.788733, 2.07401, 16.956084], [0.310288, 3.977469, 15.392527], [-1.888656, 3.975084, 13.833342], [2.507995, 3.978225, 16.95576], [0.310302, 0.1698, 15.391596], [4.707287, 0.172798, 13.829916]]}}, "run_times": ["r²SCAN+rVV10 relaxation of a free sheet in VASP, on 10×10 k-points (3 atoms): 293 s on 16 vCPUs (Intel Xeon).", "r²SCAN and HSE06 bands of a free sheet in VASP, on 18×18 k-points (3 atoms): 258 s on 16 vCPUs (Intel Xeon).", "r²SCAN bands of a free sheet with spin–orbit coupling in VASP, on 36×36 k-points (3 atoms): 449 s on 16 vCPUs (Intel Xeon).", "r²SCAN+rVV10 relaxation of a free sheet in VASP, on 8×8 k-points (3 atoms): 303 s on 16 vCPUs (Intel Xeon).", "r²SCAN and HSE06 bands of a free sheet in VASP, on 12×12 k-points (3 atoms): 206 s on 16 vCPUs (AMD EPYC).", "r²SCAN bands of a free sheet with spin–orbit coupling in VASP, on 24×24 k-points (3 atoms): 168 s on 16 vCPUs (AMD EPYC).", "r²SCAN+rVV10 search for the stack's spacing in VASP, on 4×4 k-points (21 atoms): 700 s on 16 vCPUs (AMD EPYC).", "r²SCAN+rVV10 relaxation of the stack in VASP, on 4×4 k-points (21 atoms): 569 s on 16 vCPUs (AMD EPYC).", "r²SCAN+rVV10 energy and dipole of the stack in VASP, on 4×4 k-points (21 atoms): 316 s on 16 vCPUs (AMD EPYC).", "r²SCAN+rVV10 energy and dipole of the stack's lower sheet in VASP, on 4×4 k-points (12 atoms): 225 s on 16 vCPUs (AMD EPYC).", "r²SCAN+rVV10 energy and dipole of the stack's upper sheet in VASP, on 4×4 k-points (9 atoms): 179 s on 16 vCPUs (AMD EPYC)."]}